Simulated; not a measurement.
{"material": "amorphous In₀.₈Mg₀.₂O₁.₄ on monolayer WSe₂", "family": "amorphous insulators on monolayer channels", "design": {"channel": "WSe2", "host": "In", "guest": "Mg", "share": 0.2, "nitrogen": 0}, "what": "one cell of amorphous In₀.₈Mg₀.₂O₁.₄", "formula": "In40Mg10O70", "method": "Quenched from the melt with the learned potential PET-MAD, which also gave the vibrations, and relaxed with its cell in r²SCAN (our DFT code). The gap with vibrations is from one snapshot, so its difference from the gap at rest is noisy. A gap is at Γ. It passes over one filled level for every 20 anions, and up to as many empty ones that are spread over fewer than ten atoms. The optical permittivity is from r²SCAN in VASP.", "check_against_measurements": {"summary": "This method failed its check, against 20 barriers for holes by photoemission on MoS₂ and WS₂ of one or more layers. A change of insulator was 1.31 eV off (root mean square), where 0.5 was allowed and predicting no change gives 1.28. The values were 1.0 eV off, and the worst, one each of TiO₂ and ZnO, 2.5 eV. Three changes of channel on silica were 0.95 eV off, against 0.57. Six conduction edges by internal photoemission were from 0.4 eV too low to 1.4 eV too high. These figures are from before hydrogen was tethered to the anions in the melt. The channel's gap, which the barrier for electrons subtracts, is unchecked, as are the density, the permittivity and the bonds.", "properties": {}}, "caveats": ["By our own rule, a cell is partly crystallised if its cations' strongest Bragg peak is over half a perfect crystal's. Glassy ones have 0.15 to 0.4 of it, and some lie between.", "The hybrid's gaps of these glasses can miss those of real films by about 2 eV either way. Silica's is 9.9 eV against a measured 8.9 (Afanas'ev and Stesmans, 2000)."], "quench_ps": 14.1, "partly_crystallised": false, "density_g_cm3": 6.153, "optical_permittivity_zz": 4.256, "gap_ev": {"r2scan": 1.526, "hse06": 2.48, "dielectric_dependent_pbe0": 3.065, "dielectric_dependent_pbe0_with_vibrations": 2.912}, "cations": {"In": {"anions_around": 5.375, "median_bond_angstrom": 2.143}, "Mg": {"anions_around": 4.9, "median_bond_angstrom": 2.063}}, "largest_force_left_ev_angstrom": 0.046, "structure_from_learned_potential": {"lattice_angstrom": [[11.726, 0.0, 0.0], [0.0, 11.726, 0.0], [0.0, 0.0, 11.726]], "sites_fractional": [["O", 0.3824, 0.7393, 0.7307], ["O", 0.2595, 0.2603, 0.1763], ["Mg", 0.5999, 0.5294, 0.0083], ["O", 0.5642, 0.6196, 0.8319], ["O", 0.8839, 0.5867, 0.5336], ["In", 0.9022, 0.7964, 0.9445], ["In", 0.3841, 0.9184, 0.7951], ["O", 0.7232, 0.824, 0.8903], ["O", 0.843, 0.3528, 0.0847], ["Mg", 0.1672, 0.0504, 0.7153], ["O", 0.9254, 0.6729, 0.8049], ["O", 0.378, 0.4436, 0.6588], ["In", 0.0945, 0.2112, 0.5137], ["O", 0.7229, 0.4892, 0.6925], ["In", 0.6236, 0.0149, 0.2323], ["O", 0.6199, 0.9551, 0.0701], ["In", 0.7487, 0.632, 0.8053], ["O", 0.1464, 0.0432, 0.536], ["O", 0.2066, 0.2116, 0.682], ["In", 0.548, 0.2711, 0.0721], ["In", 0.0886, 0.2987, 0.7921], ["Mg", 0.9721, 0.709, 0.6193], ["In", 0.7285, 0.3961, 0.2675], ["In", 0.1861, 0.3995, 0.068], ["In", 0.4208, 0.509, 0.485], ["O", 0.3109, 0.8313, 0.4183], ["O", 0.2703, 0.9274, 0.6612], ["O", 0.0742, 0.6939, 0.2395], ["In", 0.9081, 0.5267, 0.088], ["O", 0.0731, 0.8541, 0.0319], ["Mg", 0.7047, 0.5969, 0.5258], ["O", 0.6858, 0.1896, 0.974], ["O", 0.7695, 0.5314, 0.9569], ["In", 0.0265, 0.0204, 0.9504], ["O", 0.1916, 0.2861, 0.9382], ["In", 0.7921, 0.1277, 0.4365], ["Mg", 0.2975, 0.989, 0.4968], ["O", 0.401, 0.1164, 0.5371], ["O", 0.4257, 0.6206, 0.3412], ["O", 0.5376, 0.276, 0.6786], ["In", 0.2543, 0.8619, 0.0172], ["In", 0.2791, 0.1484, 0.0101], ["In", 0.3891, 0.6545, 0.8858], ["In", 0.764, 0.8503, 0.4496], ["O", 0.1466, 0.4595, 0.7658], ["In", 0.5518, 0.0278, 0.5802], ["O", 0.5353, 0.1682, 0.2152], ["O", 0.5451, 0.5868, 0.5798], ["O", 0.8123, 0.2417, 0.2968], ["O", 0.5965, 0.6757, 0.1156], ["In", 0.1701, 0.387, 0.3134], ["O", 0.0569, 0.1359, 0.0893], ["In", 0.9516, 0.2477, 0.1847], ["In", 0.5676, 0.184, 0.8301], ["In", 0.2487, 0.7603, 0.6042], ["O", 0.8705, 0.7127, 0.096], ["O", 0.747, 0.0672, 0.7895], ["O", 0.9008, 0.8518, 0.5708], ["O", 0.0927, 0.7669, 0.4827], ["O", 0.8279, 0.5441, 0.251], ["In", 0.157, 0.4895, 0.5865], ["In", 0.5429, 0.4618, 0.7348], ["O", 0.2773, 0.6079, 0.5126], ["In", 0.9539, 0.6189, 0.3654], ["O", 0.4594, 0.3395, 0.4418], ["O", 0.9379, 0.1018, 0.5367], ["O", 0.5025, 0.9084, 0.2959], ["O", 0.8819, 0.9628, 0.051], ["O", 0.5069, 0.8563, 0.5654], ["O", 0.8934, 0.3188, 0.7916], ["In", 0.7746, 0.3503, 0.9199], ["O", 0.233, 0.0072, 0.8871], ["O", 0.9419, 0.9161, 0.8189], ["O", 0.7124, 0.7394, 0.6615], ["In", 0.8609, 0.4166, 0.6105], ["In", 0.8754, 0.1542, 0.703], ["O", 0.2536, 0.5175, 0.189], ["O", 0.6066, 0.1456, 0.4418], ["In", 0.1626, 0.0997, 0.2387], ["O", 0.5129, 0.0301, 0.7576], ["O", 0.44, 0.1947, 0.9575], ["O", 0.0498, 0.9672, 0.2963], ["O", 0.0299, 0.1248, 0.7973], ["Mg", 0.7364, 0.6908, 0.2258], ["In", 0.2105, 0.6886, 0.3581], ["In", 0.0933, 0.608, 0.8435], ["O", 0.2996, 0.7592, 0.1708], ["In", 0.4224, 0.6147, 0.1665], ["In", 0.4343, 0.1794, 0.3599], ["In", 0.7406, 0.0149, 0.962], ["In", 0.3553, 0.2743, 0.6118], ["O", 0.0433, 0.4027, 0.1833], ["O", 0.7227, 0.9857, 0.5676], ["O", 0.7801, 0.2553, 0.582], ["Mg", 0.5417, 0.7268, 0.6706], ["In", 0.62, 0.3074, 0.5207], ["O", 0.2228, 0.6933, 0.9416], ["O", 0.0711, 0.2256, 0.3344], ["In", 0.4934, 0.7741, 0.4091], ["O", 0.6, 0.4197, 0.1477], ["O", 0.595, 0.3749, 0.8913], ["O", 0.427, 0.8286, 0.9472], ["O", 0.1204, 0.6609, 0.6772], ["O", 0.0984, 0.5248, 0.4088], ["In", 0.0256, 0.9348, 0.4701], ["Mg", 0.589, 0.8069, 0.0068], ["O", 0.3041, 0.0616, 0.341], ["O", 0.4247, 0.5351, 0.0087], ["O", 0.8684, 0.7733, 0.3219], ["In", 0.7892, 0.8959, 0.7162], ["O", 0.2776, 0.005, 0.1225], ["O", 0.7022, 0.4404, 0.4408], ["In", 0.9714, 0.8471, 0.1907], ["Mg", 0.1662, 0.6491, 0.1068], ["Mg", 0.3424, 0.9143, 0.2566], ["O", 0.6645, 0.7131, 0.3954], ["O", 0.0677, 0.5416, 0.0082], ["O", 0.23, 0.342, 0.4807], ["O", 0.0233, 0.3536, 0.5978], ["O", 0.7678, 0.9871, 0.3277]]}, "structure_after_r2scan": {"lattice_angstrom": [[11.992, 0.02, -0.195], [0.02, 11.708, -0.001], [-0.195, -0.001, 11.451]], "sites_fractional": [["O", 0.3818, 0.7211, 0.7146], ["O", 0.2633, 0.2792, 0.2232], ["Mg", 0.6043, 0.5353, 0.0085], ["O", 0.5696, 0.6184, 0.8311], ["O", 0.8754, 0.5907, 0.537], ["In", 0.8965, 0.7989, 0.9404], ["In", 0.3981, 0.9051, 0.7729], ["O", 0.7185, 0.835, 0.8926], ["O", 0.837, 0.3618, 0.0973], ["Mg", 0.1773, 0.0433, 0.7153], ["O", 0.9256, 0.6707, 0.8078], ["O", 0.3857, 0.4444, 0.6677], ["In", 0.0864, 0.2074, 0.5226], ["O", 0.7367, 0.4649, 0.7141], ["In", 0.6095, 0.0369, 0.2433], ["O", 0.6165, 0.9596, 0.0806], ["In", 0.7528, 0.6224, 0.8049], ["O", 0.1445, 0.0424, 0.537], ["O", 0.2167, 0.2072, 0.6991], ["In", 0.5507, 0.2827, 0.0636], ["In", 0.0938, 0.2924, 0.8049], ["Mg", 0.9549, 0.7079, 0.6351], ["In", 0.7376, 0.4041, 0.2632], ["In", 0.194, 0.4008, 0.0816], ["In", 0.4144, 0.5128, 0.4925], ["O", 0.3133, 0.8308, 0.4157], ["O", 0.2697, 0.9156, 0.6503], ["O", 0.0767, 0.6893, 0.233], ["In", 0.9178, 0.5304, 0.0948], ["O", 0.0787, 0.8601, 0.0234], ["Mg", 0.7041, 0.6045, 0.5138], ["O", 0.6884, 0.1917, 0.9826], ["O", 0.7742, 0.5364, 0.9647], ["In", 0.0171, 0.023, 0.9536], ["O", 0.2024, 0.2792, 0.9567], ["In", 0.7909, 0.1285, 0.4413], ["Mg", 0.2921, 0.991, 0.4917], ["O", 0.3974, 0.1213, 0.5287], ["O", 0.4285, 0.626, 0.3449], ["O", 0.543, 0.274, 0.6758], ["In", 0.2582, 0.8626, 0.0026], ["In", 0.3017, 0.1351, 0.9791], ["In", 0.3892, 0.6458, 0.877], ["In", 0.7662, 0.8575, 0.4404], ["O", 0.1514, 0.4542, 0.7728], ["In", 0.5467, 0.029, 0.5622], ["O", 0.5076, 0.1778, 0.2023], ["O", 0.5553, 0.5763, 0.5781], ["O", 0.8126, 0.2475, 0.3053], ["O", 0.5969, 0.68, 0.1156], ["In", 0.1559, 0.3831, 0.3287], ["O", 0.045, 0.1423, 0.0912], ["In", 0.9451, 0.2499, 0.1905], ["In", 0.5838, 0.1725, 0.8225], ["In", 0.2391, 0.7503, 0.5939], ["O", 0.8766, 0.7148, 0.0941], ["O", 0.7468, 0.0736, 0.7944], ["O", 0.8992, 0.8515, 0.5687], ["O", 0.0931, 0.7628, 0.4666], ["O", 0.8342, 0.5526, 0.2565], ["In", 0.1443, 0.483, 0.5911], ["In", 0.553, 0.4549, 0.7365], ["O", 0.2614, 0.5946, 0.497], ["In", 0.9636, 0.6335, 0.3755], ["O", 0.4532, 0.3461, 0.4404], ["O", 0.9361, 0.0979, 0.5441], ["O", 0.498, 0.9236, 0.3082], ["O", 0.8837, 0.9609, 0.055], ["O", 0.5096, 0.8532, 0.5747], ["O", 0.9092, 0.2959, 0.8298], ["In", 0.7771, 0.3554, 0.9211], ["O", 0.2602, 0.9959, 0.8686], ["O", 0.9304, 0.9196, 0.8147], ["O", 0.7155, 0.7325, 0.6624], ["In", 0.8516, 0.4151, 0.5845], ["In", 0.8807, 0.1561, 0.7129], ["O", 0.2569, 0.5329, 0.1918], ["O", 0.6066, 0.1451, 0.4269], ["In", 0.1555, 0.1012, 0.2326], ["O", 0.5186, 0.025, 0.7465], ["O", 0.4506, 0.2004, 0.9377], ["O", 0.054, 0.9651, 0.2952], ["O", 0.0439, 0.1142, 0.7988], ["Mg", 0.7416, 0.6956, 0.2213], ["In", 0.2242, 0.6932, 0.3382], ["In", 0.0931, 0.605, 0.8428], ["O", 0.303, 0.766, 0.1661], ["In", 0.4281, 0.615, 0.1661], ["In", 0.3973, 0.205, 0.3378], ["In", 0.7377, 0.0159, 0.9747], ["In", 0.356, 0.2729, 0.6206], ["O", 0.0462, 0.3998, 0.1804], ["O", 0.7158, 0.9842, 0.5636], ["O", 0.774, 0.2508, 0.5867], ["Mg", 0.547, 0.7161, 0.6735], ["In", 0.6141, 0.3042, 0.5104], ["O", 0.2267, 0.6919, 0.9333], ["O", 0.0629, 0.2203, 0.339], ["In", 0.4956, 0.7795, 0.4099], ["O", 0.5983, 0.4283, 0.1543], ["O", 0.6007, 0.3817, 0.9025], ["O", 0.4294, 0.821, 0.9366], ["O", 0.1102, 0.6572, 0.6715], ["O", 0.0622, 0.4964, 0.4244], ["In", 0.0235, 0.932, 0.4713], ["Mg", 0.586, 0.8129, 0.0071], ["O", 0.2943, 0.0609, 0.3348], ["O", 0.4285, 0.5326, 0.0073], ["O", 0.8728, 0.7803, 0.3201], ["In", 0.777, 0.8993, 0.7159], ["O", 0.2748, 0.0131, 0.1092], ["O", 0.7105, 0.4378, 0.4459], ["In", 0.9768, 0.8461, 0.1877], ["Mg", 0.169, 0.6537, 0.0975], ["Mg", 0.3432, 0.9217, 0.2513], ["O", 0.6645, 0.7213, 0.3887], ["O", 0.0712, 0.5407, 0.0087], ["O", 0.2214, 0.337, 0.4982], ["O", 0.0096, 0.3406, 0.6162], ["O", 0.7641, 0.9953, 0.3204]]}, "run_times": ["r²SCAN and HSE06 on the channel in our DFT code, 2 runs (3 to 12 atoms): 24 to 45 s each on 16 vCPUs (AMD EPYC, Intel Xeon).", "melt, quench and vibrations of the glass with PET-MAD, 6 runs (120 atoms): 2,416 to 3,695 s each on 4 vCPUs (AMD EPYC).", "r²SCAN relaxation of the glass in our DFT code, 6 runs (120 atoms): 203 to 522 s each on 16 vCPUs (AMD EPYC).", "levels of the glass in our DFT code, once with HSE06 and twice with dielectric-dependent PBE0, 6 runs (120 atoms): 329 to 524 s each on 16 vCPUs (AMD EPYC).", "melt and quench of the film with PET-MAD, 16 runs (156 atoms): 2,394 to 3,899 s each on 4 vCPUs (AMD EPYC).", "relaxation of the sheet on the film with PET-MAD and D3, 16 runs (192 atoms): 492 to 819 s each on 4 vCPUs (AMD EPYC).", "r²SCAN+rVV10 relaxation of the stack in our DFT code, 16 runs (192 atoms): 117 to 301 s each on 16 vCPUs (AMD EPYC, Intel Xeon)."]}